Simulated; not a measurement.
{"property": "segregation of a dopant, solute or vacancy to a planar fault", "host": "Cu", "host_structure": "fcc", "fault": "extrinsic stacking fault on (1 1 1)", "guest": "Cr on a site of Cu", "series": ["Guests on sites of Cu at the extrinsic stacking fault on (1 1 1) in fcc Cu"], "definition": "A segregation energy is that of the cell with the guest at a site, less that with it at the reference, 12.4 Å from the fault's middle. A negative one means that the fault binds the guest.", "method": "r²SCAN, with plane waves and PAW, in a fixed periodic cell of 156 sites, in which the faults lie 27 Å apart and the guest 8.8 Å from its images. The learned potential PET-MAD, which knows no charge, relaxed 15 starts, with the guest or its neighbours pushed off each site. r²SCAN relaxed every atom, from each ideal site, keeping each start's symmetry. The plane waves faded out smoothly about a cutoff of 480 eV, with Gaussian smearing of 0.2 eV, and energies are taken to zero width. It was relaxed on 4×4×1 k-points, and its energy is on 7×7×2. The DFT code's search for lower electronic states ran on each final structure, on the coarser mesh, and included magnetic ones. PBEsol and RPBE repeated the main sites as single points on r²SCAN's structures, at 390 and 390 eV. The structures were scaled by 0.997 for PBEsol and 1.027 for RPBE, which brings the pure host to that functional's own volume. There is no spin–orbit coupling, and no vibration or temperature. Neighbours are listed out to 3.08 Å, or to 1.22 times the nearest one's distance if that is more.", "known_errors": "No segregation energy has been checked directly. The changes that they imply in an intrinsic fault's energy missed their check against four measured alloys of Cu and Ag, with 5 to 10% of solute: all fell, as measured, but the median error was 75% (8 mJ/m²), and the three of Cu fell too far. Wider or longer cells, or denser k-meshes, moved the energies of ten substitutional solutes in nonmagnetic elemental metals by 0.005 eV (5%) on average, and at most by 0.02. Larger cells weren't tried in compounds. A search with three times the starts and no symmetry changed one of 13 cases drawn at random, none of them an interstitial, by over 0.01 eV. That was Ni in TiN, by 0.06, which can leave its site in several directions. A metal's expansion is an estimate, corrected by the finer mesh's stress and a guessed stiffness, and can differ by 0.05 Å from its relaxed structure's.", "segregation_energy_on_the_site_nearest_the_fault's_middle_eV": {"r2SCAN": -0.011, "PBEsol": -0.005, "RPBE": -0.006}, "agreement": "A method is within 0.01 of zero, so the sign is unsure. They span 0.006, or 82% of their mean size.", "sites": [{"height_ang": 0.0, "segregation_energy_eV": {"r2SCAN": -0.011, "PBEsol": -0.005, "RPBE": -0.006}, "r2SCAN": {"without_the_guest": {"stacking": "cubic", "neighbours_ang": "12 Cu at 2.529", "bader_charge_e": 0.0}, "neighbours_ang": "6 Cu at 2.560, 6 Cu at 2.572", "move_off_the_site_ang": 0.0, "bader_charge_e": 0.75, "moment_muB": 3.4, "segregation_on_the_coarser_mesh_eV": -0.017}}, {"height_ang": -2.07, "segregation_energy_eV": {"r2SCAN": -0.003, "PBEsol": 0.006, "RPBE": 0.001}, "r2SCAN": {"without_the_guest": {"stacking": "hexagonal", "neighbours_ang": "12 Cu at 2.530", "bader_charge_e": 0.0}, "neighbours_ang": "6 Cu at 2.562, 6 Cu at 2.575", "move_off_the_site_ang": 0.0, "bader_charge_e": 0.75, "moment_muB": 3.41, "segregation_on_the_coarser_mesh_eV": -0.006}}, {"height_ang": -4.14, "segregation_energy_eV": {"r2SCAN": -0.008}, "r2SCAN": {"without_the_guest": {"stacking": "cubic", "neighbours_ang": "9 Cu at 2.528, 3 Cu at 2.532", "bader_charge_e": 0.0}, "neighbours_ang": "6 Cu at 2.560, 6 Cu at 2.570", "move_off_the_site_ang": 0.0, "bader_charge_e": 0.75, "moment_muB": 3.39, "segregation_on_the_coarser_mesh_eV": -0.007}}, {"height_ang": -10.33, "segregation_energy_eV": {"r2SCAN": 0.0}, "r2SCAN": {"without_the_guest": {"stacking": "cubic", "neighbours_ang": "12 Cu at 2.528", "bader_charge_e": 0.0}, "neighbours_ang": "6 Cu at 2.560, 6 Cu at 2.569", "move_off_the_site_ang": 0.0, "bader_charge_e": 0.75, "moment_muB": 3.39, "segregation_on_the_coarser_mesh_eV": -0.001}}, {"height_ang": -12.39, "role": "the reference", "stands_at_eV": 0.0, "r2SCAN": {"without_the_guest": {"stacking": "cubic", "neighbours_ang": "12 Cu at 2.528", "bader_charge_e": 0.0}, "neighbours_ang": "6 Cu at 2.560, 6 Cu at 2.569", "move_off_the_site_ang": 0.0, "bader_charge_e": 0.75, "moment_muB": 3.39}}], "change_in_the_fault's_energy_for_each_percent_of_those_sites_mJ_per_m2": {"about": "It's an estimate for dilute guests spread at random, with no segregation. One part sums the energies on the 5 atomic planes of Cu nearest the fault, and is uncertain by about 0.7, from the reference alone. The other is from the fault's own stress, as each per cent changes the lattice by +0.114%, taken as alike along all axes.", "r2SCAN": -0.6, "its_parts": {"from_the_sites": -1.0, "from_the_lattice": 0.4}}, "relaxation_volume_at_the_reference_from_the_cell's_pressure_r2SCAN_ang3": 3.9, "clean_fault_r2SCAN": {"energy_mJ_per_m2": 52.7, "expansion_along_the_normal_ang": 0.01, "volume_for_each_site_ang3": 11.43}, "perfect_crystal_r2SCAN": {"space_group": "Fm-3m (225)", "unstrained_cell_to_which_the_indices_refer": {"a_ang": 3.576, "b_ang": 3.576, "c_ang": 3.576, "alpha": 90.0, "beta": 90.0, "gamma": 90.0}, "bulk_modulus_at_fixed_shape_and_sites_GPa": 162}, "structures_r2SCAN": {"about": "The atoms are those nearest the guest, in Å from it, with z along the fault's normal.", "cell_ang": [[7.585, -4.379, 0.0], [0.0, 8.759, 0.0], [0.0, 0.0, 26.848]], "at_a_height_of_0.0_ang": ["Cr 0.000 0.000 0.000", "Cu 1.280 2.217 0.000", "Cu 2.560 0.000 0.000", "Cu -1.280 -2.217 0.000", "Cu 1.280 -2.217 0.000", "Cu -2.560 0.000 0.000", "Cu -1.280 2.217 0.000", "Cu -1.283 -0.741 -2.102", "Cu 0.000 1.482 -2.102", "Cu -1.283 0.741 2.102", "Cu 1.283 -0.741 -2.102", "Cu 0.000 -1.482 2.102", "Cu 1.283 0.741 2.102", "Cu -2.520 -1.455 2.071", "Cu 2.520 1.455 -2.071", "Cu 2.520 -1.455 2.071", "Cu 0.000 -2.910 -2.071", "Cu 0.000 2.910 2.071", "Cu -2.520 1.455 -2.071", "Cu 0.000 0.000 -4.148", "Cu 0.000 0.000 4.148", "Cu 3.793 2.190 0.000", "Cu 0.000 4.379 0.000", "Cu 3.793 -2.190 0.000", "Cu -1.264 3.658 -2.075", "Cu -2.536 2.924 2.075", "Cu 2.536 -2.924 -2.075", "Cu 1.264 -3.658 2.075"], "at_the_reference": ["Cr 0.000 0.000 0.000", "Cu 1.280 2.217 0.000", "Cu 2.560 0.000 0.000", "Cu -1.280 -2.217 0.000", "Cu 1.280 -2.217 0.000", "Cu -2.560 0.000 0.000", "Cu -1.280 2.217 0.000", "Cu 1.282 0.740 -2.100", "Cu -1.282 -0.740 2.100", "Cu 1.282 -0.740 2.100", "Cu 0.000 -1.480 -2.100", "Cu 0.000 1.480 2.100", "Cu -1.282 0.740 -2.100", "Cu 2.519 1.455 2.066", "Cu -2.519 -1.455 -2.066", "Cu 0.000 -2.909 2.066", "Cu 2.519 -1.455 -2.066", "Cu -2.519 1.455 2.066", "Cu 0.000 2.909 -2.066", "Cu 3.793 2.190 0.000", "Cu 0.000 -4.379 0.000", "Cu -3.793 2.190 0.000", "Cu 2.537 -2.923 2.072", "Cu 1.263 -3.659 -2.072", "Cu -1.263 3.659 2.072", "Cu -2.537 2.923 -2.072", "Cu 1.264 0.730 4.146", "Cu 0.000 -1.460 4.146", "Cu -1.264 0.730 4.146", "Cu -1.264 -0.730 -4.146"]}, "run_times": ["r²SCAN relaxation of the perfect crystal, in the DFT code (1 atoms): 12 s on 8 vCPUs (AMD EPYC).", "r²SCAN relaxation of a fault, with single points of it and of the perfect crystal, in the DFT code (13 atoms): 270 s on 16 vCPUs (AMD EPYC).", "a search of a guest's sites and forms on the learned potential PET-MAD (156 atoms): 45 s on 16 vCPUs (Intel Xeon).", "r²SCAN runs of the wide cell without a guest, in the DFT code, 2 runs (156 atoms): 205 to 492 s each on 16 vCPUs (AMD EPYC 9755, Intel Xeon).", "r²SCAN relaxation and single point of a guest at one site, in the DFT code, 5 runs (156 atoms): 1,237 to 4,416 s each on 16 vCPUs (AMD EPYC 9755, Intel Xeon, Intel Xeon 6975P-C).", "PBEsol search for the perfect crystal's volume, in the DFT code (1 atoms): 4 s on 8 vCPUs (AMD EPYC).", "PBEsol single points on r²SCAN's structures, in the DFT code, 3 runs (156 atoms): 906 to 1,297 s each on 16 vCPUs (AMD EPYC 9755, Intel Xeon, Intel Xeon 6975P-C).", "RPBE search for the perfect crystal's volume, in the DFT code (1 atoms): 6 s on 8 vCPUs (AMD EPYC).", "RPBE single points on r²SCAN's structures, in the DFT code, 3 runs (156 atoms): 497 to 2,439 s each on 16 vCPUs (AMD EPYC 9755, Intel Xeon, Intel Xeon 6975P-C)."]}